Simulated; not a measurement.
{"formula": "Ag4Mn3Te8", "space_group": "R-3m", "property": "magnetic ground state among collinear orders", "method": {"name": "r²SCAN+rVV10", "program": "dft", "known_error": "On metals of V to Ni other than oxides and halides in our tests, it told rightly whether a magnet has a net moment or is an antiferromagnet in 82 of 96, made strong magnets' net moments 14% too large on average, and gave moments to 13 of 22 that have no magnetic order. Its competing phases and elements may have used any of our builds. Put on one zero, their energies agreed within 0.13 meV per atom in nine of ten, but about one magnetic run in fifty ended in another state."}, "notes": ["The moments are spins alone, and a site's is that within a sphere whose radius is about 0.4 of its atom's shortest bond.", "A label such as Ag3 counts that element's sites, in the structure's order.", "The values with spin–orbit coupling rest on a further run, with no atom moved and the spins started along c. All the others leave it out.", "The polarisation is averaged over about 0.1 eV.", "Moments that are too large can reverse the polarisation's sign, as they do in iron.", "In our tests, without rVV10, r²SCAN made most magnetic metals' net moments too large, a few by over half. A weak moment can be several times too large, and even a large one may not be real."], "caution": "Some of these results are doubtful; see the notes after them.", "values": {"magnetic_order": "ferromagnetic", "kind_of_order_is_decided_in_this_method": true, "net_moment_μB_per_formula_unit": 10.73, "magnetisation_T": 0.31, "site_moments_μB": {"Ag3": -0.03, "Mn": 3.95, "Te1": -0.14, "Te2": -0.12}, "spin_polarisation_at_fermi_level_percent": 36, "with_spin_orbit": {"sizes_of_spin_moments_μB": {"Mn": 3.96}, "net_spin_moment_μB_per_formula_unit": 10.8}, "without_it_on_the_same_k_points": {"sizes_of_spin_moments_μB": {"Mn": 3.95}, "net_spin_moment_μB_per_formula_unit": 10.61}, "list_of_orders": [{"order": "parallel spins", "energy_meV_per_magnetic_atom": 0}, {"order": "spins opposed in none of the Mn–Mn pairs at 4.05 Å and half at 7.39 Å", "energy_meV_per_magnetic_atom": 31}, {"order": "spins opposed in 2/3 of the Mn–Mn pairs at 4.05 Å and 2/3 at 7.39 Å", "energy_meV_per_magnetic_atom": 43}, {"order": "spins opposed in none of the Mn–Mn pairs at 4.05 Å and all at 7.39 Å", "energy_meV_per_magnetic_atom": 58}]}, "structure": {"cell": {"a": 8.108, "c": 20.969}, "sites": [["Ag", "3a", 0, 0, 0], ["Ag", "3b", 0, 0, 0.5], ["Ag", "6c", 0, 0, 0.3648], ["Mn", "9d", 0.5, 0, 0.5], ["Te", "6c", 0, 0, 0.2371], ["Te", "18h", 0.1545, 0.8455, 0.0902]], "relaxed_in": "r²SCAN+rVV10", "starting_structure": "a calculated one from the Alexandria database"}, "ground_state": {"method": "r²SCAN+rVV10", "program": "dft", "energy_above_hull_meV_per_atom": 45}, "notes_on_the_results": {"notes": ["By their coarse meshes of k-points, the list's energies can be several meV off.", "This is the lowest state found from seven collinear starts. The list's distances and energies, per Mn, are from rougher runs with fewer k-points, on the structure relaxed from parallel spins. With the two compared states relaxed and with the full k-points, the best other state of short period (spins opposed in 2/3 of the pairs at 4.05 Å and 2/3 at 7.39 Å) lies 38 meV per Mn higher. An order that turns over less often, as with two layers up and two down, or unevenly, as with one spin in four, lies closer to parallel spins, at +31 meV per Mn in the rougher runs, but isn't counted as the best other state. The list leaves out further states, from +65 up."]}}